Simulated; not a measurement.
{"formula": "Sm4O4Se3", "space_group": "Amm2", "property": "electric field gradients and quadrupole couplings", "method": {"name": "r²SCAN", "program": "our DFT code", "known_error": "In our tests on 74 crystals, 83 quadrupole couplings of various elements lay typically 10% from the measured ones, and within 25% four times in five, though small ones can be far off."}, "notes": ["The gradients are for atoms at rest. Vzz is the tensor's principal value of largest size. A coupling is the size of eQVzz/h, for the isotope's tabulated quadrupole moment Q (Stone, IAEA, INDC(NDS)-0833, 2021). A site's number counts its element's sites in the structure's order.", "Any hyperfine field from the 4f moments of Sm is left out.", "The remaining notes are on the crystal's structure and ground state.", "Sm is calculated as trivalent, with its 4f electrons held in the core, so their moment and levels are left out. Its PAW file is pslibrary's, regenerated with an added f projector that was set by agreement with VASP.", "Sm's empty 4f level may really lie below the conduction band, and narrow the gap.", "The gap in r²SCAN is typically 20 to 30% too narrow, by our tests."], "caution": "Some of these results are doubtful; see the notes after them.", "structure": {"cell": {"a": 8.408, "b": 3.945, "c": 12.737}, "sites": [["Sm", "2a", 0, 0, 0], ["Sm", "2b", 0.5, 0, 0.0168], ["Sm", "4c", 0.2369, 0, 0.6807], ["O", "2a", 0, 0, 0.5871], ["O", "2b", 0.5, 0, 0.6145], ["O", "4c", 0.2442, 0, 0.0854], ["Se", "2a", 0, 0, 0.3108], ["Se", "4c", 0.3531, 0, 0.3539]], "relaxed_in": "r²SCAN", "starting_structure": "a measured one from the Crystallography Open Database"}, "values": {"sites": {"Sm1": {"Vzz_1e21_V_per_m2": null}, "Sm2": {"Vzz_1e21_V_per_m2": null}, "Sm3": {"Vzz_1e21_V_per_m2": null}, "O1": {"Vzz_1e21_V_per_m2": -1.1, "asymmetry": 0.19, "Vzz_axis": "along b", "isotope": "17O", "quadrupole_coupling_size_MHz": 0.678, "highest_NQR_line_MHz": 0.202}, "O2": {"Vzz_1e21_V_per_m2": 0.41, "asymmetry": 0.71, "Vzz_axis": "along c", "isotope": "17O", "quadrupole_coupling_size_MHz": 0.255, "highest_NQR_line_MHz": 0.071}, "O3": {"Vzz_1e21_V_per_m2": 0.37, "asymmetry": 0.97, "isotope": "17O", "quadrupole_coupling_size_MHz": 0.23, "highest_NQR_line_MHz": 0.061}, "Se1": {"Vzz_1e21_V_per_m2": 10.6, "asymmetry": 0.46}, "Se2": {"Vzz_1e21_V_per_m2": 48.9, "asymmetry": 0.02}}}, "ground_state": {"method": "r²SCAN", "program": "our DFT code", "energy_above_hull_meV_per_atom": 0, "magnetic_order_without_4f_moments": "none"}, "notes_on_the_results": {"notes": ["In 10²¹ V/m², Vzz comes out as −14.4 (asymmetry 0.06) at Sm1, +14.2 (asymmetry 0.64) at Sm2 and +12.2 (asymmetry 0.06) at Sm3. That isn't given as a value, since the 4f electrons are frozen as a round shell, which leaves out their own gradient.", "By Löwdin's projections, O1's p orbital along the axis of Vzz holds 1.66 electrons, and the two across it 1.65 each on average; O2's p orbital along the axis of Vzz holds 1.67 electrons, and the two across it 1.65 each on average; O3's p orbital along the axis of Vzz holds 1.67 electrons, and the two across it 1.65 each on average. These counts move charge from anions to cations, so they compare only between sites with like neighbours, and to about 0.03 electron. In our tests an imbalance of under 0.2 electron followed the gradient poorly.", "Where the asymmetry is near 1, Vzz's sign and axis say little."]}, "run_times": {"this_property": ["Our DFT code, r²SCAN single point with electric field gradients (11 atoms, 240 k-points): 30 s on 4 vCPUs (AMD EPYC).", "Our DFT code, r²SCAN single point (11 atoms, 240 k-points): 28 s on 4 vCPUs (AMD EPYC).", "Together these used 3.9 vCPU-minutes."]}}